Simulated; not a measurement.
{"formula": "LiBaFeF6", "space_group": "P312", "property": "band gap", "method": {"name": "HSE06, without phonons or spin–orbit coupling", "program": "dft", "known_error": "In our tests on 44 magnetic insulators of 3d metals, HSE06 missed the measured gap, mostly an edge of absorption, by 0.7 eV on average, and was usually too wide."}, "notes": ["The least direct gap is taken within one spin.", "HSE06's band edges were sought on its k-mesh, at points where the ground state's bands lie at or near their edges, and where its own levels pointed to a narrower gap. So a place that symmetry doesn't fix is usually taken from those bands, and is only rough.", "Excitations within a partly filled d shell can absorb light far below this gap.", "Coordinates of k are in the reciprocal axes of the conventional cell.", "The remaining notes are on the crystal's structure and ground state.", "r²SCAN+U can choose the wrong magnetic order, or give one to a crystal that really has none."], "caution": "The crystal's structure or ground state is in some doubt; see the notes after the results.", "values": {"band_gap_eV": 5.32, "gap_type": "between opposite spins", "valence_top_at": "near k = (0.34, 0.32, 0.18)", "conduction_bottom_at": "near k = (0.34, 0.33, 0.47)", "least_direct_gap_eV": 6.33, "least_direct_gap_at": "near k = (0.12, 0.13, 0.08)", "sizes_of_the_largest_moments_within_atomic_spheres_μB": {"Fe": 4.12}}, "structure": {"cell": {"a": 5.256, "c": 5.561}, "sites": [["Li", "1a", 0, 0, 0], ["Ba", "1d", "1/3", "2/3", 0.5], ["Fe", "1e", "2/3", "1/3", 0], ["F", "6l", 0.3451, 0.0551, 0.2009]], "relaxed_in": "r²SCAN+U (U = 2.5 eV on Fe)", "starting_structure": "a calculated one from the Alexandria database"}, "ground_state": {"method": "r²SCAN+U", "program": "dft", "energy_above_hull_meV_per_atom": 16, "band_gap_eV": 3.98, "magnetic_order": "ferromagnetic", "kind_of_order_is_decided_in_this_method": false}, "notes_on_the_results": {"notes": ["The valence top is in the majority spin, and the conduction bottom in the other.", "The remaining notes are on the crystal's structure and ground state.", "The magnetic order is undecided, since the lowest states are too close to rank with confidence.", "The gap depends on the order: in r²SCAN+U and on the same k-points, another state, with opposed spins and no net moment, has a gap that is 0.05 eV wider."]}, "run_times": {"this_property": ["HSE06 single point with band energies (9 atoms, 4×4×4 k-mesh, bands at 4 k-points, spin-polarised): 54 s on 16 vCPUs (Intel Xeon)."]}}